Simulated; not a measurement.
{"formula": "Mg3Te2Se", "space_group": "Cc", "property": "point defect", "of": {"defect": "interstitial Se"}, "method": {"name": "HSE06 supercell at one k-point, with the atoms held where r²SCAN+rVV10 left them after a search in PBEsol, and corrected for its size", "program": "VASP 6.6.1, with our DFT code for the band gap and the permittivities, and pydefect 0.10.1 for the correction"}, "notes": ["Charges from +2 to −2 were calculated, in a supercell of 48 atoms whose images lie 11.7 Å apart. There, at one mean-value k-point, away from Γ, VASP relaxed 16 defect structures with PBEsol, and then, with r²SCAN+rVV10, the best at each charge that the defect held. A relaxation stops, often at its first step in the second functional, once it is predicted to gain under 4 meV more in the first or 8 meV in the second, and that gain is counted. One that runs out of steps may have up to 50 meV left. The size correction (after Kumagai and Oba) uses a static permittivity of 7.1.", "Each charge's spin was chosen at a k-point that splits degenerate levels, and in PBEsol unless another came close there, so a higher one may be the true one. Only its likeliest places were calculated, so a lower one may have been missed. Only the nearest neighbours are listed, so longer bonds may be left out.", "The remaining notes are on the crystal's structure and ground state.", "The gap in r²SCAN+rVV10 is typically 20 to 30% too narrow, by our tests.", "With spin–orbit coupling a gap in r²SCAN+rVV10 is usually too narrow, so it needn't be nearer the real one than the gap without."], "caution": "Some of these results are doubtful; see the notes after them.", "structure": {"cell": {"a": 7.672, "b": 13.301, "c": 7.658, "beta": 109.33}, "sites": [["Mg", "4a", 0, 0.0735, 0], ["Mg", "4a", 0.0055, 0.239, 0.5225], ["Mg", "4a", 0.0302, 0.416, 0.023], ["Te", "4a", 0.3851, 0.0843, 0.1393], ["Te", "4a", 0.3874, 0.254, 0.6392], ["Se", "4a", 0.3868, 0.4202, 0.1406]], "relaxed_in": "r²SCAN+rVV10", "starting_structure": "a calculated one from the Alexandria database"}, "values": {"host_band_gap_eV": 3.2, "stable_charges": [2, 1, 0, -2], "transition_levels": [{"charges": "+2/+1", "above_valence_band_eV": 0.1, "below_conduction_band_eV": 3.1}, {"charges": "+1/0", "above_valence_band_eV": 0.5, "below_conduction_band_eV": 2.7}, {"charges": "0/-2", "above_valence_band_eV": 2.4, "below_conduction_band_eV": 0.81}]}, "ground_state": {"method": "r²SCAN+rVV10", "program": "our DFT code", "energy_above_hull_meV_per_atom": 18, "magnetic_order": "none"}, "notes_on_the_results": {"notes": ["VASP then ran HSE06 on five of the defect's structures and on the perfect cell, with the atoms held. Those are the states that were stable in r²SCAN or might become so, and the hybrid hasn't tested any other charge. The valence-band top is the perfect cell's highest level, moved by r²SCAN's step from its k-point to the true top, and the gap of 3.2 eV is HSE06's by our DFT code. These values leave out spin–orbit coupling, which narrows the ground state's gap by 0.19 eV.", "As the Fermi level rises through the gap, the defect's charge goes from +2 to +1, then 0, then −2. (+2/+1) lies 0.10 eV above the valence-band top and 3.10 eV below the conduction-band bottom. (+1/0) lies 0.50 eV above the valence-band top and 2.70 eV below the conduction-band bottom. (0/−2) lies 2.40 eV above the valence-band top and 0.81 eV below the conduction-band bottom. It takes more than one electron at once (negative U), and there the charge −1 lies 0.18 eV higher.", "Counting from the valence-band top, the study from r²SCAN+rVV10's energies, in the same gap, has (+2/+1) at 0.04 eV; (+1/0) at 0.55 eV; (0/−2) at 2.36 eV.", "At a charge of −2, it has 4 Mg at 2.49 Å. At a charge of 0, it has 3 Mg at 2.54 to 2.71 Å and 1 Te at 2.62 Å, and one Te atom has moved 1.5 Å away from it. At a charge of +1, with one unpaired electron and 59% of the atoms' spin on one Te, it has 1 Te at 2.59 Å and 3 Mg at 2.61 to 2.67 Å, and one Te atom has moved 1.7 Å away from it. At a charge of +2, it has 1 Mg at 2.54 Å and 2 Te at 2.63 Å, and one Mg atom has moved 1.0 Å away from it.", "That near the valence-band top, and at so high a charge, (+2/+1) may not lie in the gap at all, given the error of the correction for the cell's size.", "HSE06 often makes so wide a gap too narrow, by a few tenths of an eV or, in the widest, by over 2 eV, so levels may lie further from one edge or both than is given, and one just inside the true gap may be missed."], "on_the_method": {"known_error": "This sort of defect wasn't checked systematically, but donors' levels deeper than 0.1 eV were 0.3 eV from measured ones on average, and anion vacancies' 0.5 eV."}}, "run_times": {"this_property": ["Our DFT code, r²SCAN single point, 2 runs (12 atoms): 9 s (3×3×3 k-mesh) and 24 s (5×5×5 k-mesh) on 4 vCPUs (AMD EPYC).", "Our DFT code, r²SCAN single point with band energies (12 atoms, 3×3×3 k-mesh, bands at 72 k-points): 13 s on 16 vCPUs (AMD EPYC).", "Our DFT code, r²SCAN single point with band energies (12 atoms, 3×3×3 k-mesh, bands at 13 k-points): 17 s on 4 vCPUs (AMD EPYC).", "Our DFT code, HSE06 single point with band energies (12 atoms, 20 k-points, bands at 2 k-points): 1.7 min on 16 vCPUs (AMD EPYC).", "Our DFT code, r²SCAN single point with band energies (12 atoms, 4×4×4 k-mesh, bands at 4 k-points): 24 s on 4 vCPUs (AMD EPYC).", "Our DFT code, r²SCAN DFPT Γ-point phonons, permittivity and Born charges with their ground state (12 atoms, 3×3×3 k-mesh, further k-points of its own for the field's response): 80 s on 16 vCPUs (AMD EPYC).", "pydefect, finite-size charge corrections, 19 runs: 2 to 3 s each on 4 vCPUs (AMD EPYC), summing to 48 s.", "Its runs, timed or not, include those on the perfect crystal, and the semilocal search for the defect's structures."]}}